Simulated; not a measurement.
{"formula": "Hf3Zr2NbN6", "space_group": "C2/m", "property": "Bader charges", "method": {"name": "r²SCAN, with Bader's analysis of the density", "program": "our DFT code", "known_error": "In our tests on over 100 crystals, our DFT code's and VASP's mean charges of an element differed by 0.01 e in the median, and by about 0.3 e at most, in perchlorates, where our DFT code's match a calculation with all the electrons."}, "notes": ["A Bader charge is not an oxidation state: in a salt it's usually smaller, and in an alloy it also counts how the atoms share the space.", "Our own script averages the atoms' charges, and gives any maximum of the density on a bond between two like atoms of a non-metal or metalloid to those atoms.", "Electrons between the atoms, as in an electride, count as an atom's unless the density has a maximum there.", "The values leave out spin–orbit coupling."], "structure": {"cell": {"a": 5.542, "b": 9.587, "c": 5.565, "beta": 109.22}, "sites": [["Hf", "2a", 0, 0, 0], ["Hf", "4g", 0, 0.3361, 0], ["Zr", "4h", 0, 0.1661, 0.5], ["Nb", "2d", 0, 0.5, 0.5], ["N", "4i", 0.2505, 0, 0.7619], ["N", "8j", 0.2441, 0.169, 0.238]], "relaxed_in": "r²SCAN", "starting_structure": "a calculated one from the Alexandria database"}, "values": {"mean_charges_e": {"Hf": 2.15, "Zr": 1.95, "Nb": 1.44, "N": -1.97}, "mean_basin_volumes_Å3": {"Hf": 10.6, "Zr": 11.4, "Nb": 13.2, "N": 12.0}}, "ground_state": {"method": "r²SCAN", "program": "our DFT code", "energy_above_hull_meV_per_atom": 60, "magnetic_order": "none"}, "run_times": {"this_property": ["Our DFT code, r²SCAN single point with Bader charges (12 atoms, 648 k-points): 19 s on 16 vCPUs (AMD EPYC)."]}}